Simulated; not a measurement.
{"material": "amorphous Si₆₁La₃₀B₉ oxide", "nominal_atomic_percent": {"B": 3.21, "La": 10.7, "O": 64.35, "Si": 21.75}, "how_its_cells_were_made": "The learned potential PET-MAD-S 1.6 cooled 6 melts of about 101 atoms (starting temperature 3700 to 4500 K) at 100 to 120 K/ps, with its pressure corrected to DFT's, to 45% of their starting temperature, and then to 300 K in a few ps. VASP, in r²SCAN+rVV10 without spin, then relaxed each glass's atoms and volume at 0 K. Springs kept the hot anions from pairing. So fast a quench leaves more disorder than a real glass has, and the composition may really crystallise or unmix.", "cell": "Number 5 of 6. One cell's values scatter about the glass's.", "atoms_in_the_cell": {"B": 3, "La": 11, "O": 65, "Si": 22}, "structure": {"method": "A learned potential's quench, last relaxed in r²SCAN+rVV10 by our DFT code.", "cubic_cell_side_angstrom": 11.233, "positions_angstrom": {"B": [[10.24, 9.54, 10.83], [5.01, 2.03, 9.27], [2.24, 9.68, 6.81]], "La": [[1.6, 7.34, 9.62], [2.16, 6.96, 5.57], [3.97, 3.75, 0.87], [5.09, 8.41, 7.43], [5.58, 0.06, 1.48], [2.09, 3.02, 8.93], [7.24, 0.41, 4.94], [7.88, 10.84, 8.95], [2.96, 2.16, 4.59], [6.57, 4.67, 6.37], [10.95, 8.0, 2.03]], "O": [[3.36, 1.41, 1.6], [1.86, 7.44, 3.03], [10.76, 6.89, 5.83], [11.03, 1.35, 7.67], [1.73, 3.75, 0.11], [10.02, 7.28, 8.46], [7.76, 0.17, 11.22], [0.93, 1.97, 2.56], [10.7, 3.84, 1.53], [6.1, 10.75, 7.22], [6.09, 2.36, 0.91], [4.85, 1.29, 5.71], [6.33, 4.5, 10.8], [7.45, 8.46, 8.33], [2.84, 4.73, 4.72], [9.87, 1.22, 1.35], [1.08, 0.16, 0.68], [9.71, 2.45, 3.53], [1.24, 10.5, 7.39], [8.52, 0.99, 7.05], [3.61, 10.37, 6.91], [4.16, 2.67, 10.1], [10.91, 2.04, 10.34], [3.92, 8.14, 9.48], [11.17, 9.7, 3.53], [5.67, 6.99, 11.15], [3.91, 5.86, 2.49], [0.09, 8.64, 10.97], [3.95, 6.32, 7.05], [2.15, 1.88, 6.78], [8.47, 3.04, 10.93], [4.67, 3.9, 7.64], [4.39, 3.42, 3.19], [9.38, 4.94, 4.29], [10.11, 2.98, 5.98], [3.19, 7.59, 0.57], [0.75, 5.68, 7.81], [9.05, 8.97, 10.14], [5.8, 5.98, 8.7], [9.22, 7.45, 3.85], [9.21, 5.4, 6.81], [4.47, 1.19, 8.36], [8.03, 6.44, 9.99], [10.54, 10.76, 10.06], [3.21, 5.28, 9.47], [6.41, 2.11, 9.49], [9.69, 9.88, 0.99], [5.14, 9.61, 0.05], [7.66, 3.01, 5.09], [4.24, 8.55, 2.58], [5.41, 10.5, 3.79], [9.28, 3.06, 8.5], [7.82, 0.01, 2.56], [10.64, 4.52, 10.26], [7.75, 6.9, 5.58], [1.77, 0.88, 9.54], [2.18, 11.07, 3.19], [5.48, 5.37, 4.63], [2.29, 8.39, 7.4], [8.03, 9.55, 5.25], [0.65, 6.14, 0.65], [4.55, 8.23, 5.17], [6.62, 8.18, 3.47], [1.96, 9.47, 5.32], [0.73, 0.53, 5.18]], "Si": [[3.23, 7.35, 2.2], [8.62, 7.75, 9.18], [1.91, 0.81, 1.88], [5.18, 8.89, 3.85], [4.19, 4.89, 3.84], [6.87, 2.93, 10.88], [0.38, 4.6, 0.39], [1.01, 0.73, 6.8], [10.54, 6.18, 7.36], [9.18, 3.39, 4.71], [4.7, 0.33, 7.01], [10.6, 2.37, 2.2], [9.67, 2.09, 7.25], [4.27, 5.33, 8.27], [0.49, 0.59, 10.42], [4.53, 8.18, 10.95], [1.12, 10.4, 4.29], [9.8, 3.15, 10.03], [9.3, 6.3, 5.2], [8.78, 0.0, 1.26], [7.87, 8.18, 4.48], [6.49, 6.0, 10.19]]}}, "density": {"method": "The volume that VASP's r²SCAN+rVV10 gave after the learned potential's quench.", "known_error": "It was 4% from the measured density (root mean square) in 45 oxide glasses and dense films.", "g_per_cm3": 3.77}, "thermal_conductivity": {"method": "Calculated by the harmonic theory of Allen and Feldman, in r²SCAN+rVV10 without spin, by our plane-wave PAW DFT code. That relaxed the cell's atoms again at its volume, to 0.003 eV/Å, and found its force constants by perturbation theory, at 500 eV and Γ. They were interpolated to 4×4×4 wavevectors, with the long-ranged forces of the Born charges. A mode's diffusivity sums its couplings to the others by the heat flux, and we gave that sum's delta function a Gaussian's standard deviation of 1.3 meV, which is four spacings of the lower half of the modes. The modes have Bose–Einstein statistics, and the structure is frozen at every temperature. Anharmonicity, the long free paths of sound waves, any electrons' heat and a film's interfaces are left out.", "known_error": "It usually reads low, and it failed its check on films. For about 55 bulk oxide glasses at room temperature, it gave a median 0.8 of the measured value, and 0.65 to 1.1 for eight in ten. About a quarter of those were measured as diffusivities, which we multiplied by our own heat capacities. For 19 oxide and nitride films the median was 0.8 too, but that range was 0.5 to 1.6, and it predicted the changes between one laboratory's films no better than assuming none. In–Zn and In–Ga–Zn oxides read 0.45 to 0.75, and no oxide of Hf or Zr could be checked. Other temperatures are nearly unchecked, and the cold values can be much lower still, as Si₃N₄'s was at 100 K.", "at_300_k_w_per_m_k": 0.631, "along_x_y_and_z_at_300_k_w_per_m_k": [0.56, 0.643, 0.691], "by_temperature_w_per_m_k": {"100 K": 0.347, "150 K": 0.458, "200 K": 0.534, "250 K": 0.589, "300 K": 0.631, "400 K": 0.689, "500 K": 0.726, "600 K": 0.75}}, "dielectric_response": {"method": "Perturbation theory in r²SCAN+rVV10 by our DFT code, on a shifted 2×2×2 mesh, with the ions' part from the harmonic modes at Γ. One soft mode can dominate that part in a cell.", "known_error": "These weren't themselves checked against measurements. In 356 oxide cells both constants were a median 2% above those of a method in VASP, whose static constant erred by about 25% against measured oxides. That one was 1.6 to 1.8 times too high for five of nine films with much La or Zr, and only 0.4 to 0.6 of the four highest measured constants, those of Nb₂O₅, SrTa₂O₆, LaLuO₃ and a bismuth borate.", "electronic_dielectric_constant": 2.86, "static_dielectric_constant": 9.43, "mean_born_charges_e": {"B": 2.52, "La": 3.95, "O": -1.88, "Si": 3.23}}, "run_times": ["r²SCAN+rVV10 relaxation, perturbation theory with a field and Allen–Feldman sums in our DFT code (101 atoms): 588 s on 16 vCPUs (AMD EPYC)."]}